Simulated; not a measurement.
{"material": "R-3c Ga₂O₃(0001) on P-6m2 WC(11-20)", "what": "A dielectric film's permittivity, and the inverse capacitance of its ideal interface, calculated in r²SCAN+rVV10", "check_against_measurements": "The interface capacitance from this method failed its check against measurements, so it is only an ideal, abrupt interface's and shouldn't be taken for a real device's. On six measured capacitors it did worse than guessing, being about 60 m²/F too low for two of amorphous Al₂O₃, for which sapphire stood in, and from 7 too low to 9 too high for the others. The permittivities were far better than guessing, but also missed the bars that were set beforehand: the static one through a few crystals with soft modes, and the electronic one narrowly.", "cell": {"method": "Both lattices are from r²SCAN+rVV10 in VASP, and the electrode is strained to fit the film. This is the pair's smallest fit, whose faces needn't be those that would grow. The learned potential PET-MAD, with D3's dispersion, relaxed 32 placings and chose the endings and how the two lie. r²SCAN+rVV10 in our DFT code then relaxed the stack to 0.01 eV/Å, within any symmetry that it nearly had, and with the electrode's last 3 Å held where that potential left it. The DFT runs have no spin. It wasn't searched for unstable modes, and nothing tests whether the two would react.", "film": {"bulk_lattice_lengths_A": [4.985, 4.985, 13.421], "atoms": 100, "thickness_between_outer_atoms_A": 21.0, "plane_at_the_interface_before_relaxing": "2 Ga"}, "electrode": {"bulk_lattice_lengths_A": [2.905, 2.905, 2.833], "atoms": 42, "thickness_between_outer_atoms_A": 8.6, "plane_at_the_interface_before_relaxing": "3 W and 3 C", "strain_in_the_plane": "+1.6% and −0.9%"}, "shortest_distance_across": "2.05 Å, from the electrode's C to the film's Ga"}, "definitions": "The permittivity is along the film's normal. For a film of thickness t, 1/C per area is t/(ε ε₀) plus this one interface's inverse capacitance, and a capacitor's other interface adds its own. t counts from where the film would begin if all its atoms had the density of its middle, and each Å by which that plane is moved into the film adds 11.29/ε m²/F. A negative value only means that the film acts thinner than t. The added oxide thickness is the same quantity in Å of SiO₂. The electrode's imperfect screening is included. A small part of that, the Fermi level's rise within its bands, was worked out from its levels outside the program. Here t counts from 1.22 Å above the electrode's highest atom. Our DFT code's own output counts t from the input's dielectric_boundary, midway between the two sides, and lacks that small part, so it prints another value.", "with_relaxed_ions": {"method": "r²SCAN+rVV10, on 5×3 k-points with 0.15 eV of Gaussian smearing. A charged sheet over the film draws in 3×10¹² electrons per cm², and the values come from a straight line through the potential's change in the film. The ions relax in its field, at 0 K, with the film free along its normal and in shear but clamped in its plane. Constant forces cancel those that the first relaxation left.", "program": "Our DFT code (PAW, 500 eV)", "known_error": "The permittivity was a median of 4% from measurements at room temperature, on 39 crystals, but four of the five measured above 30 came out 18 to 110% too high. The inverse capacitance failed its check, and in trials on about 40 stacks a thicker film, a tighter relaxation or an electrode's finer k-mesh moved it by up to 0.8 m²/F, but for one that then fell into another structure.", "warnings": ["Some of these results are doubtful; see the notes after them."], "errors_from_the_lines_bend_and_any_leak_alone": {"permittivity": 0.4, "inverse_capacitance_m2_per_F": 0.2}, "static_permittivity": 17.8, "inverse_interface_capacitance_m2_per_F": 0.1, "added_oxide_thickness_A": 0.1, "notes_on_the_results": {"warnings": ["The gate stack's results may be inaccurate because the permittivity varies by 2.2% near the middle of the film. Use a thicker film of one material."]}}, "with_frozen_ions": {"method": "r²SCAN+rVV10, on 5×3 k-points with 0.15 eV of Gaussian smearing. A charged sheet over the film draws in 3×10¹² electrons per cm², and the values come from a straight line through the potential's change in the film. The ions are frozen.", "program": "Our DFT code (PAW, 500 eV)", "known_error": "The permittivity was 5% too high on average, against 36 measured crystals. This inverse capacitance wasn't compared with measurements. A k-mesh twice as fine moved it by up to 0.3 m²/F on ten electrodes. VASP repeated it within 0.5 on five of the six stacks that had a value in both codes.", "errors_from_the_lines_bend_and_any_leak_alone": {"permittivity": 0.02, "inverse_capacitance_m2_per_F": 0.1}, "electronic_permittivity": 3.95, "inverse_interface_capacitance_m2_per_F": 0.1, "added_oxide_thickness_A": 0.0}, "bulk_crystal": {"method": "The dielectric response of the film's bulk crystal in r²SCAN+rVV10, along the film's normal, at 0 K and in a fixed cell", "program": "our DFT code", "known_error": "Against measurements, the electronic value was 5% too high on average (41 crystals). The static one was a median of 5% off (43), but up to 60% too high where a mode is soft, and over three times too high in rutile.", "pressure_at_this_lattice_GPa": -1.2, "static_permittivity": 17.9, "electronic_permittivity": 3.95}, "structure": {"about": "As relaxed above. The first 100 atoms are the film's.", "cell_in_the_plane_A": [[4.985, 0.0], [0.0, 8.635]], "symbols": "Ga O O O Ga Ga O O O Ga Ga O O O Ga Ga O O O Ga Ga O O O Ga Ga O O O Ga Ga O O O Ga Ga O O O Ga Ga O O O Ga Ga O O O Ga Ga O O O Ga Ga O O O Ga Ga O O O Ga Ga O O O Ga Ga O O O Ga Ga O O O Ga Ga O O O Ga Ga O O O Ga Ga O O O Ga Ga O O O Ga W C W C W C W C W C W C W C W C W C W C W C W C W C W C W C W C W C W C W C W C W C", "positions_A": "2.50 4.33 37.08; 1.78 0.07 36.99; 4.06 1.51 36.99; 1.67 2.76 36.99; 4.99 2.89 36.11; 2.50 1.45 35.76; 0.78 4.23 34.76; 3.45 2.88 34.76; 0.78 1.55 34.76; 2.50 4.33 33.89; 4.99 2.89 33.35; 1.74 3.02 32.51; 4.02 4.32 32.51; 4.24 1.33 32.51; 2.50 1.45 31.71; 2.50 4.33 31.08; 3.26 2.76 30.28; 0.99 1.45 30.28; 3.26 0.14 30.28; 5.00 2.89 29.46; 2.50 1.45 28.87; 4.24 1.58 28.05; 1.52 2.89 28.05; 4.24 4.20 28.05; 2.50 4.33 27.23; 5.00 2.89 26.64; 0.77 1.32 25.82; 0.99 4.32 25.82; 3.26 3.01 25.82; 2.50 1.45 25.00; 2.51 4.32 24.40; 1.75 0.14 23.59; 4.02 1.45 23.59; 1.75 2.76 23.57; 4.99 2.89 22.76; 2.51 1.46 22.16; 0.77 4.20 21.34; 3.50 2.90 21.35; 0.76 1.57 21.34; 2.51 4.34 20.54; 0.03 2.88 19.91; 1.80 3.00 19.14; 4.05 4.35 19.09; 4.18 1.33 19.10; 2.50 1.48 18.13; 2.57 4.29 17.75; 3.33 2.83 16.75; 0.97 1.41 17.00; 3.36 0.07 16.73; 0.38 2.91 16.12; 4.99 8.64 37.08; 4.27 4.39 36.99; 1.56 5.83 36.99; 4.16 7.08 36.99; 2.50 7.20 36.11; 4.99 5.77 35.76; 3.27 8.54 34.76; 0.96 7.20 34.76; 3.28 5.87 34.76; 4.99 0.01 33.89; 2.50 7.20 33.35; 4.23 7.34 32.51; 1.52 8.63 32.51; 1.75 5.64 32.51; 4.99 5.77 31.71; 4.99 8.64 31.08; 0.77 7.07 30.28; 3.48 5.77 30.28; 0.76 4.46 30.28; 2.50 7.20 29.47; 5.00 5.76 28.87; 1.75 5.89 28.05; 4.02 7.21 28.05; 1.75 8.52 28.05; 5.00 8.64 27.23; 2.51 7.20 26.64; 3.26 5.64 25.82; 3.48 8.65 25.82; 0.77 7.33 25.82; 5.00 5.77 25.01; 5.00 8.65 24.41; 4.25 4.45 23.59; 1.53 5.76 23.59; 4.25 7.08 23.60; 2.51 7.20 22.80; 5.00 5.76 22.18; 3.27 8.52 21.38; 1.00 7.20 21.38; 3.26 5.89 21.38; 0.01 8.63 20.57; 2.51 7.22 19.98; 4.22 7.31 19.15; 1.57 0.02 19.13; 1.79 5.67 19.13; 0.07 5.74 18.22; 4.97 0.05 17.84; 0.60 7.13 17.02; 3.40 5.71 16.72; 0.87 4.44 17.00; 2.27 7.18 16.48; 3.44 5.74 6.00; 2.00 7.18 6.03; 1.05 5.74 7.29; 4.38 7.18 7.32; 3.55 5.74 8.79; 1.87 7.18 8.79; 1.05 5.74 10.23; 4.38 7.18 10.23; 3.54 5.74 11.67; 1.89 7.18 11.68; 1.07 5.75 13.15; 4.38 7.18 13.19; 3.55 5.69 14.56; 2.07 7.18 14.44; 3.44 8.62 6.00; 2.00 1.42 6.03; 1.05 8.62 7.29; 4.38 1.42 7.32; 3.55 8.62 8.79; 1.87 1.42 8.79; 1.04 8.62 10.23; 4.37 1.42 10.23; 3.54 8.62 11.67; 1.87 1.43 11.68; 1.07 8.61 13.14; 4.35 1.42 13.13; 3.53 0.04 14.55; 1.98 1.38 14.39; 3.44 2.86 6.00; 2.00 4.30 6.03; 1.05 2.86 7.29; 4.38 4.30 7.32; 3.55 2.86 8.79; 1.87 4.30 8.79; 1.04 2.86 10.23; 4.37 4.30 10.23; 3.53 2.86 11.67; 1.87 4.29 11.68; 1.01 2.86 13.17; 4.35 4.30 13.13; 3.38 2.86 14.56; 1.99 4.35 14.40"}, "run_times": ["structure search with the learned potential PET-MAD and D3 (142 atoms): 425 s on 16 vCPUs (AMD EPYC).", "r²SCAN+rVV10 relaxation of the stack in our DFT code (142 atoms): 402 s on 16 vCPUs (AMD EPYC).", "r²SCAN+rVV10 gating of the stack with frozen ions in our DFT code (142 atoms): 689 s on 16 vCPUs (AMD EPYC).", "r²SCAN+rVV10 gating of the stack with relaxed ions in our DFT code (142 atoms): 1,379 s on 32 vCPUs (AMD EPYC).", "r²SCAN+rVV10 dielectric response of the bulk crystal in our DFT code (10 atoms): 63 s on 16 vCPUs (AMD EPYC)."]}